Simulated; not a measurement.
{"formula": "La3Bi7", "space_group": "Cmmm", "property": "Bader charges", "method": {"name": "r²SCAN+rVV10, with Bader's analysis of the density", "program": "our DFT code", "known_error": "In our tests on over 100 crystals, our DFT code's and VASP's mean charges of an element differed by 0.01 e in the median, and by about 0.3 e at most, in perchlorates, where our DFT code's match a calculation with all the electrons."}, "notes": ["Sites are numbered by element in the order of the structure's list, and are given only where an element's atoms differ by 0.05 e or more.", "A Bader charge is not an oxidation state: in a salt it's usually smaller, and in an alloy it also counts how the atoms share the space.", "Our own script averages the atoms' charges, and gives any maximum of the density on a bond between two like atoms of a non-metal or metalloid to those atoms.", "Electrons between the atoms, as in an electride, count as an atom's unless the density has a maximum there.", "The values leave out spin–orbit coupling."], "values": {"mean_charges_e": {"La": 1.43, "Bi": -0.61}, "charges_of_unlike_sites_e": {"Bi1": -0.46, "Bi2": -0.5, "Bi3": -0.52, "Bi4": -0.89}, "mean_basin_volumes_Å3": {"La": 24.5, "Bi": 34.4}}, "structure": {"cell": {"a": 4.841, "b": 27.098, "c": 4.791}, "sites": [["La", "2a", 0, 0, 0], ["La", "4i", 0, 0.1841, 0], ["Bi", "2c", 0.5, 0, 0.5], ["Bi", "4i", 0, 0.4059, 0], ["Bi", "4j", 0, 0.0955, 0.5], ["Bi", "4j", 0, 0.2947, 0.5]], "relaxed_in": "r²SCAN+rVV10", "starting_structure": "a calculated one from the Open Quantum Materials Database"}, "ground_state": {"method": "r²SCAN+rVV10", "program": "our DFT code", "energy_above_hull_meV_per_atom": 54, "magnetic_order": "none"}, "run_times": {"this_property": ["Our DFT code, r²SCAN+rVV10 single point with Bader charges (10 atoms, 280 k-points): 19 s on 16 vCPUs (AMD EPYC)."]}}